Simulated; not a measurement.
{"molecule": "WOCl4(NCMe)", "what": "How (acetonitrile)tetrachlorooxotungsten ionises, takes up an electron and breaks into ions, in the gas", "formula": "C2H3Cl4NOW", "ligands": {"NCMe": "acetonitrile"}, "about": "Each species is calculated as one molecule in vacuum, in its lowest form found. Molecules are chosen to fill series, and some have never been made.", "series": ["The ions of WOCl4L (L neutral), in the gas", "Ions by the loss of O from WOCl4L (L neutral), in the gas", "Ions by the loss of Cl from WOCl4L (L neutral), in the gas", "Ions by the loss of L from WOCl4L (L neutral), in the gas"], "method": {"program": "PySCF 2.15.1, with density fitting. Our own code converges most of its orbitals, by direct minimisation, moves the atoms, and does some of its sums in a faster order.", "structures": "Relaxed in ωB97X-D3(BJ) and def2-TZVP (def2-SVP on C and H past 12 atoms), with core potentials beyond Kr, and with diffuse s and p functions for an anion. Differences of its forces gave the harmonic vibrations. Hirshfeld's charges and spins rest on spherical, spin-restricted Hartree–Fock atoms in their ground configurations, with fractional fillings.", "search": "A neutral's shapes, conformers and spins were searched with the learned potential OrbMol-v2, and then with DFT. Each ion was relaxed in its likely spins, first in def2-SVP, from the neutral's structure, from forms that the potential proposed and, with up to 8 atoms, from stretched and bent ones. It's the lowest form that any start reached, even if its bonds changed. Other isomers weren't searched for, and may lie lower. Anions were also given a start with an acetonitrile bound side-on. DFT then also relaxed WCl4(NCMe)⁻ and WOCl3(NCMe)⁻ from the potential's forms with an acetonitrile split into CH3 and CN on the metal. Whatever its spin, such a further form is given only if, with the shared terms, it's over 0.05 eV below the first in ωB97M-V, and below it in another functional too.", "energies": "Differences of single points on those structures, with all electrons and scalar relativity (X2C), in x2c-TZVPPall with diffuse s, p and d functions (on H, x2c-TZVPall with a diffuse s). Each electronic state is the lowest found in ωB97X-D3(BJ), and the other methods start from it. Open shells are unrestricted, and so is a singlet where that was found to lower it. The main method is ωB97M-V, whose VV10 term is added after convergence, and B2GP-PLYP is a double hybrid. Each species has the spin that is lowest in ωB97M-V, unless all three other functionals put another lower. PBE0, and r²SCAN more so, tend to spread a hole or an extra electron too widely, which makes such ions too stable. An anion counts only if it holds its electron, in ωB97M-V and at its own structure, since the energy of one that doesn't depends on the basis.", "shared_terms": "Every method's value includes the same spin–orbit shift, from two-component X2C with Boettger's screening, in a split-valence basis, with 30% exact and 70% non-collinear Slater exchange, whose spin part is scaled where a transition metal's spin would otherwise change. In tests that scaling itself lowered a state by up to 0.14 eV (2% of an ionisation energy), and which states had it isn't recorded. The shift can also miss much of a degenerate level's lowering, which matters most in small radicals of heavy metals. Adiabatic values and thresholds are for 0 K, with the same unscaled zero-point energies. Vertical ones have none. An affinity is positive where the anion lies below the neutral.", "neutrals_whose_search_was_refined_in_PBE0-D3(BJ)_in_dft": ["WOCl4(NCMe)", "WOCl4", "MeCN"]}, "checks_against_measurements": ["On 24 measured vertical ionisation energies of transition metals' compounds (d⁰ and d¹⁰ halides and oxides, metallocenes and two carbonyls), ωB97M-V is off by a mean of 0.22 eV (2.3%), which passes the limit of 5% that was set beforehand, as do its trends. It had no case like this one, so this counts as unchecked.", "On 23 measured adiabatic ionisation energies of transition metals' compounds (small oxides, carbonyls, Cp compounds and three monofluorides), ωB97M-V is off by a mean of 0.22 eV (2.9%), which passes the limit of 5% that was set beforehand, as do its trends. It had no case like this one, so this counts as unchecked.", "On 36 measured adiabatic electron affinities of transition metals' compounds (mostly oxides and carbonyls, with only two halides), ωB97M-V is off by a mean of 0.20 eV (9.8%), which passes the limit of 12% that was set beforehand, as do its trends. It had no case like this one, so this counts as unchecked.", "On 14 measured vertical detachment energies (two thirds of them of metal halides' closed-shell anions), ωB97M-V is off by a mean of 0.13 eV (2.7%), but that is too few to judge. It gave no value for 1 more. Its mean signed error is -2.0%, and its largest is 0.22 eV. Its differences between related molecules are 17% off, and 5 of the 5 that are clearly not zero have the right sign. The other methods' mean errors are PBE0-D3(BJ) 11.1% on 14, r²SCAN-D4 15.0% on 14, B2GP-PLYP-D3(BJ) 5.4% on 14, CCSD(T) 1.2% on 14.", "On 16 measured thresholds of dissociative ionisation (of halomethanes, three hydrides and three carbonyls), ωB97M-V is off by a mean of 0.25 eV (2.1%), which passes the limit of 3% that was set beforehand, as do its trends. It had no case like this one, so this counts as unchecked.", "Vertical affinities and the other thresholds have no check of their own."], "check_of_the_search": "120 of these molecules, of up to 25 atoms, were drawn at random and calculated again from other starts, with twice the search. Of 63 main-group ones, 59 kept their ionisation energies and adiabatic affinity within 0.05 eV (about 0.5% of an ionisation energy), and in 1 a value changed by over 0.2 eV or only one search found the ion. Of 57 with a transition metal, 54 kept their ionisation energies and adiabatic affinity within 0.05 eV (about 0.5% of an ionisation energy), and in none a value changed by over 0.2 eV or only one search found the ion.", "check_in_a_second_code": "Psi4 1.11 repeated ωB97M-V's single points for 56 small molecules drawn at random, from its own first guess and with no search for the electronic state. Of 99 adiabatic ionisation energies and affinities, 88 agree within 0.02 eV (about 0.2% of an ionisation energy, or 1% of an affinity), and 9 differ by over 0.1 eV. In 8 of those Psi4's total energies are the higher, as they would be if it stopped in a higher state. The median difference is 0.3 meV. ", "ionisation": {"vertical_ionisation_energy": {"eV": {"ωB97M-V": 10.48, "PBE0-D3(BJ)": 10.0, "r²SCAN-D4": 9.74, "B2GP-PLYP-D3(BJ)": 10.32}, "agreement": "They agree on its sign, and span 0.74 eV (7% of ωB97M-V's).", "of_which_eV": {"spin–orbit": 0.0}}, "adiabatic_ionisation_energy": {"eV": {"ωB97M-V": 9.54, "PBE0-D3(BJ)": 9.39, "r²SCAN-D4": 9.36, "B2GP-PLYP-D3(BJ)": 9.48}, "agreement": "They agree on its sign, and span 0.18 eV (2% of ωB97M-V's).", "of_which_eV": {"zero-point": 0.0, "spin–orbit": -0.01}}, "the_ion's_relaxation_from_the_neutral's_structure_in_ωB97M-V_eV": -0.94, "the_orbital_that_is_emptied_in_ωB97M-V": {"percent_on": {"Cl 3p": 100}, "rms_radius_Å": 2.5, "without_that_electron_it_is_a": "doublet"}}, "attachment": {"vertical_electron_affinity": {"eV": {"ωB97M-V": 2.96, "PBE0-D3(BJ)": 2.71, "r²SCAN-D4": 2.49, "B2GP-PLYP-D3(BJ)": 2.62}, "agreement": "They agree on its sign, and span 0.47 eV (16% of ωB97M-V's).", "of_which_eV": {"spin–orbit": 0.02}}, "adiabatic_electron_affinity": {"the_ion_is": "loosely held pieces", "eV": {"ωB97M-V": 3.59, "PBE0-D3(BJ)": 3.34, "r²SCAN-D4": 3.12, "B2GP-PLYP-D3(BJ)": 3.18}, "agreement": "They agree on its sign, and span 0.47 eV (13% of ωB97M-V's).", "of_which_eV": {"zero-point": 0.04, "spin–orbit": 0.01}}, "anion's_vertical_detachment_energy": {"the_ion_is": "loosely held pieces", "eV": {"ωB97M-V": 4.46, "PBE0-D3(BJ)": 4.19, "r²SCAN-D4": 3.94, "B2GP-PLYP-D3(BJ)": 4.06}, "agreement": "They agree on its sign, and span 0.52 eV (12% of ωB97M-V's).", "of_which_eV": {"spin–orbit": 0.02}}, "the_ion's_relaxation_from_the_neutral's_structure_in_ωB97M-V_eV": -0.59, "the_extra_electron's_orbital_in_the_relaxed_anion_in_ωB97M-V": {"percent_on": {"W 5d": 68, "Cl 3p": 28}, "rms_radius_Å": 1.7, "without_that_electron_it_is_a": "singlet"}, "notes": ["WOCl4(NCMe)⁻ has 1 stretched or broken W–N bond (6.28 Å). Without the long bond, its pieces are WOCl4 (Hirshfeld charge -0.89) and C2H3N (Hirshfeld charge -0.11).", "A spectrum is unlikely to show the adiabatic value, since that form is so unlike the neutral, and a barrier may lie between them.", "In the search's def2-SVP, the lowest form with the neutral's bonds is a doublet 0.2 eV higher, which may not be a minimum."]}, "breaking": {"a_threshold_is": "The least energy that an electron has to bring, for two parts at rest in their lowest forms. An ion can appear later than that, since no barrier or rate of breaking is calculated, and attachment happens only at the molecule's resonances, which aren't calculated either. A negative threshold means that the step gives out energy. To break a bond into neutrals or an ion pair, an electron usually has to excite the molecule first, which can take several eV more than the energy given. Only the breaks that are listed were calculated, and another, such as one within a ligand or the loss of H2 or HX, may need less.", "breaks": [{"parts": [{"species": "WCl4(NCMe)", "name": "(acetonitrile)tetrachlorotungsten", "spins": {"WCl4(NCMe)": "triplet", "WCl4(NCMe)⁺": "doublet", "WCl4(NCMe)⁻": "doublet"}, "in_ωB97M-V_eV": {"adiabatic ionisation energy": 7.49, "adiabatic electron affinity, to WCl4(NCMe)⁻ (rearranged)": 2.18}, "notes": ["WCl4(NCMe)⁻ has 1 new W–C contact at a bonding distance (2.07 Å).", "In the search's def2-SVP, the lowest form with the neutral's bonds is a quartet 0.3 eV higher, which may not be a minimum."]}, {"species": "O", "name": "oxygen atom", "spins": {"O": "triplet", "O⁺": "quartet", "O⁻": "doublet"}, "in_ωB97M-V_eV": {"adiabatic ionisation energy": 13.79, "adiabatic electron affinity": 1.47}}], "thresholds": [{"bond dissociation energy at 0 K": "WOCl4(NCMe) → WCl4(NCMe) + O", "eV": {"ωB97M-V": 5.51, "PBE0-D3(BJ)": 5.57, "r²SCAN-D4": 6.03, "B2GP-PLYP-D3(BJ)": 6.1}, "agreement": "They agree on its sign, and span 0.59 eV (11% of ωB97M-V's).", "of_which_eV": {"zero-point": -0.1, "spin–orbit": -0.01}}, {"dissociative ionisation": "e⁻ + WOCl4(NCMe) → WCl4(NCMe)⁺ + O + 2 e⁻", "eV": {"ωB97M-V": 13.0, "PBE0-D3(BJ)": 12.88, "r²SCAN-D4": 13.21, "B2GP-PLYP-D3(BJ)": 13.33}, "agreement": "They agree on its sign, and span 0.45 eV (3% of ωB97M-V's).", "of_which_eV": {"zero-point": -0.09, "spin–orbit": -0.05}, "dissociation_energy_of_WOCl4(NCMe)⁺_into_these_in_ωB97M-V_eV": 3.46}, {"dissociative ionisation": "e⁻ + WOCl4(NCMe) → WCl4(NCMe) + O⁺ + 2 e⁻", "eV": {"ωB97M-V": 19.3, "PBE0-D3(BJ)": 19.4, "r²SCAN-D4": 19.72, "B2GP-PLYP-D3(BJ)": 19.75}, "agreement": "They agree on its sign, and span 0.45 eV (2% of ωB97M-V's).", "of_which_eV": {"zero-point": -0.1, "spin–orbit": -0.01}, "dissociation_energy_of_WOCl4(NCMe)⁺_into_these_in_ωB97M-V_eV": 9.76}, {"dissociative attachment": "e⁻ + WOCl4(NCMe) → WCl4(NCMe)⁻ (rearranged) + O", "eV": {"ωB97M-V": 3.34, "PBE0-D3(BJ)": 3.35, "r²SCAN-D4": 3.82, "B2GP-PLYP-D3(BJ)": 3.83}, "agreement": "They agree on its sign, and span 0.49 eV (15% of ωB97M-V's).", "of_which_eV": {"zero-point": -0.11, "spin–orbit": -0.05}, "dissociation_energy_of_WOCl4(NCMe)⁻_into_these_in_ωB97M-V_eV": 6.93}, {"dissociative attachment": "e⁻ + WOCl4(NCMe) → WCl4(NCMe) + O⁻", "eV": {"ωB97M-V": 4.04, "PBE0-D3(BJ)": 4.21, "r²SCAN-D4": 4.54, "B2GP-PLYP-D3(BJ)": 4.73}, "agreement": "They agree on its sign, and span 0.69 eV (17% of ωB97M-V's).", "of_which_eV": {"zero-point": -0.1, "spin–orbit": -0.01}, "dissociation_energy_of_WOCl4(NCMe)⁻_into_these_in_ωB97M-V_eV": 7.63}, {"ion pair": "e⁻ + WOCl4(NCMe) → WCl4(NCMe)⁺ + O⁻ + e⁻", "eV": {"ωB97M-V": 11.53, "PBE0-D3(BJ)": 11.52, "r²SCAN-D4": 11.72, "B2GP-PLYP-D3(BJ)": 11.95}, "agreement": "They agree on its sign, and span 0.43 eV (4% of ωB97M-V's).", "of_which_eV": {"zero-point": -0.09, "spin–orbit": -0.05}}]}, {"parts": [{"species": "WOCl3(NCMe)", "name": "(acetonitrile)trichlorooxotungsten", "spins": {"WOCl3(NCMe)": "doublet", "WOCl3(NCMe)⁺": "singlet", "WOCl3(NCMe)⁻": "singlet"}, "in_ωB97M-V_eV": {"adiabatic ionisation energy": 7.66, "adiabatic electron affinity, to WOCl3(NCMe)⁻ (rearranged)": 2.53}, "notes": ["WOCl3(NCMe)⁻ has 1 new W–C contact at a bonding distance (2.06 Å).", "In the search's def2-SVP, the lowest form with the neutral's bonds is a singlet 0.8 eV higher, which may not be a minimum."]}, {"species": "Cl", "name": "chlorine atom", "spins": {"Cl": "doublet", "Cl⁺": "triplet", "Cl⁻": "singlet"}, "in_ωB97M-V_eV": {"adiabatic ionisation energy": 12.99, "adiabatic electron affinity": 3.59}}], "thresholds": [{"bond dissociation energy at 0 K": "WOCl4(NCMe) → WOCl3(NCMe) + Cl", "eV": {"ωB97M-V": 2.38, "PBE0-D3(BJ)": 2.52, "r²SCAN-D4": 2.73, "B2GP-PLYP-D3(BJ)": 2.66}, "agreement": "They agree on its sign, and span 0.35 eV (15% of ωB97M-V's).", "of_which_eV": {"zero-point": -0.04, "spin–orbit": -0.07}}, {"dissociative ionisation": "e⁻ + WOCl4(NCMe) → WOCl3(NCMe)⁺ + Cl + 2 e⁻", "eV": {"ωB97M-V": 10.04, "PBE0-D3(BJ)": 9.97, "r²SCAN-D4": 10.01, "B2GP-PLYP-D3(BJ)": 10.01}, "agreement": "They agree on its sign, and span 0.07 eV (1% of ωB97M-V's).", "of_which_eV": {"zero-point": -0.02, "spin–orbit": -0.06}, "dissociation_energy_of_WOCl4(NCMe)⁺_into_these_in_ωB97M-V_eV": 0.5}, {"dissociative ionisation": "e⁻ + WOCl4(NCMe) → WOCl3(NCMe) + Cl⁺ + 2 e⁻", "eV": {"ωB97M-V": 15.36, "PBE0-D3(BJ)": 15.49, "r²SCAN-D4": 15.76, "B2GP-PLYP-D3(BJ)": 15.55}, "agreement": "They agree on its sign, and span 0.40 eV (3% of ωB97M-V's).", "of_which_eV": {"zero-point": -0.04, "spin–orbit": -0.04}, "dissociation_energy_of_WOCl4(NCMe)⁺_into_these_in_ωB97M-V_eV": 5.82}, {"dissociative attachment": "e⁻ + WOCl4(NCMe) → WOCl3(NCMe)⁻ (rearranged) + Cl", "eV": {"ωB97M-V": -0.15, "PBE0-D3(BJ)": -0.09, "r²SCAN-D4": 0.12, "B2GP-PLYP-D3(BJ)": 0.04}, "agreement": "They disagree on its sign, and span 0.27 eV (180% of ωB97M-V's).", "of_which_eV": {"zero-point": -0.04, "spin–orbit": -0.09}, "dissociation_energy_of_WOCl4(NCMe)⁻_into_these_in_ωB97M-V_eV": 3.44}, {"dissociative attachment": "e⁻ + WOCl4(NCMe) → WOCl3(NCMe) + Cl⁻", "eV": {"ωB97M-V": -1.21, "PBE0-D3(BJ)": -1.0, "r²SCAN-D4": -0.84, "B2GP-PLYP-D3(BJ)": -0.84}, "agreement": "They agree on its sign, and span 0.37 eV (31% of ωB97M-V's).", "of_which_eV": {"zero-point": -0.04, "spin–orbit": -0.03}, "dissociation_energy_of_WOCl4(NCMe)⁻_into_these_in_ωB97M-V_eV": 2.38}, {"ion pair": "e⁻ + WOCl4(NCMe) → WOCl3(NCMe)⁺ + Cl⁻ + e⁻", "eV": {"ωB97M-V": 6.45, "PBE0-D3(BJ)": 6.45, "r²SCAN-D4": 6.44, "B2GP-PLYP-D3(BJ)": 6.5}, "agreement": "They agree on its sign, and span 0.06 eV (1% of ωB97M-V's).", "of_which_eV": {"zero-point": -0.02, "spin–orbit": -0.02}}]}, {"parts": [{"species": "WOCl4", "name": "tetrachlorooxotungsten", "spins": {"WOCl4": "singlet", "WOCl4⁺": "doublet", "WOCl4⁻": "doublet"}, "in_ωB97M-V_eV": {"adiabatic ionisation energy": 10.39, "adiabatic electron affinity": 3.85}}, {"species": "MeCN", "name": "acetonitrile", "spins": {"MeCN": "singlet", "MeCN⁺": "doublet"}, "in_ωB97M-V_eV": {"adiabatic ionisation energy": 11.86}, "notes": ["No form of MeCN⁻ was found that holds its electron and lies less than 1 eV above MeCN, in ωB97X-D3(BJ) and without zero-point energy."]}], "thresholds": [{"bond dissociation energy at 0 K": "WOCl4(NCMe) → WOCl4 + MeCN", "eV": {"ωB97M-V": 0.7, "PBE0-D3(BJ)": 0.68, "r²SCAN-D4": 0.68, "B2GP-PLYP-D3(BJ)": 0.79}, "agreement": "They agree on its sign, and span 0.11 eV (16% of ωB97M-V's).", "of_which_eV": {"zero-point": -0.05, "spin–orbit": 0.0}}, {"dissociative ionisation": "e⁻ + WOCl4(NCMe) → WOCl4⁺ + MeCN + 2 e⁻", "eV": {"ωB97M-V": 11.09, "PBE0-D3(BJ)": 10.93, "r²SCAN-D4": 10.89, "B2GP-PLYP-D3(BJ)": 11.1}, "agreement": "They agree on its sign, and span 0.21 eV (2% of ωB97M-V's).", "of_which_eV": {"zero-point": -0.04, "spin–orbit": -0.01}, "dissociation_energy_of_WOCl4(NCMe)⁺_into_these_in_ωB97M-V_eV": 1.55}, {"dissociative ionisation": "e⁻ + WOCl4(NCMe) → WOCl4 + MeCN⁺ + 2 e⁻", "eV": {"ωB97M-V": 12.57, "PBE0-D3(BJ)": 12.47, "r²SCAN-D4": 12.35, "B2GP-PLYP-D3(BJ)": 12.85}, "agreement": "They agree on its sign, and span 0.50 eV (4% of ωB97M-V's).", "of_which_eV": {"zero-point": -0.19, "spin–orbit": 0.0}, "dissociation_energy_of_WOCl4(NCMe)⁺_into_these_in_ωB97M-V_eV": 3.03}, {"dissociative attachment": "e⁻ + WOCl4(NCMe) → WOCl4⁻ + MeCN", "eV": {"ωB97M-V": -3.15, "PBE0-D3(BJ)": -2.88, "r²SCAN-D4": -2.68, "B2GP-PLYP-D3(BJ)": -2.73}, "agreement": "They agree on its sign, and span 0.47 eV (15% of ωB97M-V's).", "of_which_eV": {"zero-point": -0.07, "spin–orbit": -0.01}, "dissociation_energy_of_WOCl4(NCMe)⁻_into_these_in_ωB97M-V_eV": 0.44}, {"ion pair": "e⁻ + WOCl4(NCMe) → WOCl4⁻ + MeCN⁺ + e⁻", "eV": {"ωB97M-V": 8.72, "PBE0-D3(BJ)": 8.9, "r²SCAN-D4": 8.99, "B2GP-PLYP-D3(BJ)": 9.34}, "agreement": "They agree on its sign, and span 0.62 eV (7% of ωB97M-V's).", "of_which_eV": {"zero-point": -0.21, "spin–orbit": -0.01}}]}], "notes": ["In ωB97M-V the lowest dissociative ionisation here is e⁻ + WOCl4(NCMe) → WOCl3(NCMe)⁺ + Cl + 2 e⁻, at 10.04 eV. It's the lowest in the other methods too.", "In ωB97M-V the lowest dissociative attachment here is e⁻ + WOCl4(NCMe) → WOCl4⁻ + MeCN, at -3.15 eV. It's the lowest in the other methods too."]}, "structures": [{"species": "WOCl4(NCMe)", "spin": "singlet", "in_ωB97X-D3(BJ)": {"parts": [{"part": "W", "count": 1, "Hirshfeld_charge_e": 0.64}, {"part": "O", "count": 1, "distances_Å": {"W–O": 1.665}, "Hirshfeld_charge_e": -0.23}, {"part": "Cl", "count": 4, "distances_Å": {"W–Cl": 2.302}, "Hirshfeld_charge_e": -0.15}, {"part": "NCMe", "count": 1, "distances_Å": {"W–N": 2.407}, "Hirshfeld_charge_e": 0.21}], "angles_degrees": {"Cl–W–Cl": [88, 89, 161, 162], "Cl–W–N": [81], "Cl–W–O": [99], "N–W–O": [180]}, "zero_point_energy_eV": 1.536, "atoms_Å": "W 0.000 0.000 0.000; O -1.353 0.772 -0.587; Cl 0.995 1.768 1.088; Cl 1.430 0.362 -1.768; Cl -0.393 -2.112 -0.829; Cl -0.829 -0.704 2.029; C 4.063 -2.335 1.754; C 2.882 -1.653 1.245; N 1.956 -1.119 0.846; H 4.168 -2.131 2.820; H 3.956 -3.409 1.597; H 4.946 -1.974 1.224"}}, {"species": "WOCl4(NCMe)⁺", "spin": "doublet", "⟨S²⟩_in_ωB97M-V": 0.76, "starts_relaxed": {"by the learned potential": 26, "by DFT": 3}, "in_ωB97X-D3(BJ)": {"parts": [{"part": "W", "count": 1, "Hirshfeld_charge_e": 0.68, "Hirshfeld_spin": 0.01}, {"part": "O", "count": 1, "distances_Å": {"W–O": 1.659}, "Hirshfeld_charge_e": -0.18, "Hirshfeld_spin": 0.0}, {"part": "Cl", "count": 2, "distances_Å": {"W–Cl": 2.217}, "Hirshfeld_charge_e": 0.02, "Hirshfeld_spin": 0.0}, {"part": "Cl", "count": 2, "distances_Å": {"W–Cl": 2.408}, "Hirshfeld_charge_e": 0.09, "Hirshfeld_spin": 0.5}, {"part": "NCMe", "count": 1, "distances_Å": {"W–N": 2.35}, "Hirshfeld_charge_e": 0.28, "Hirshfeld_spin": 0.0}], "angles_degrees": {"Cl–W–Cl": [63, 92, 93, 107, 152], "Cl–W–N": [80, 83], "Cl–W–O": [96, 100], "N–W–O": [176]}, "zero_point_energy_eV": 1.541, "atoms_Å": "W 0.000 0.000 0.000; O -1.423 0.719 -0.460; Cl 0.937 1.688 1.091; Cl 1.213 0.491 -2.021; Cl 0.007 -1.703 -1.701; Cl -0.768 -1.402 1.536; C 4.289 -2.179 1.146; C 3.032 -1.550 0.776; N 2.043 -1.054 0.486; H 4.789 -1.565 1.898; H 4.088 -3.170 1.555; H 4.922 -2.266 0.262"}}, {"species": "WOCl4(NCMe)⁻", "spin": "doublet", "⟨S²⟩_in_ωB97M-V": 0.75, "starts_relaxed": {"by the learned potential": 26, "by DFT": 4}, "in_ωB97X-D3(BJ)": {"parts": [{"part": "W", "count": 1, "Hirshfeld_charge_e": 0.5, "Hirshfeld_spin": 0.81}, {"part": "O", "count": 1, "distances_Å": {"W–O": 1.671}, "Hirshfeld_charge_e": -0.3, "Hirshfeld_spin": -0.03}, {"part": "Cl", "count": 4, "distances_Å": {"W–Cl": 2.355}, "Hirshfeld_charge_e": -0.27, "Hirshfeld_spin": 0.05}, {"part": "NCMe", "count": 1, "distances_Å": {"W–N": 6.283}, "Hirshfeld_charge_e": -0.11, "Hirshfeld_spin": 0.0}], "angles_degrees": {"Cl–W–Cl": [86, 148], "Cl–W–N": [74], "Cl–W–O": [106], "N–W–O": [180]}, "zero_point_energy_eV": 1.492, "atoms_Å": "W 0.000 0.000 0.000; O -1.271 0.835 -0.692; Cl 1.056 1.512 1.464; Cl 1.858 0.347 -1.405; Cl -0.061 -2.165 -0.922; Cl -0.855 -1.005 1.949; C 2.749 -1.901 1.526; C 3.884 -2.605 2.118; N 4.776 -3.158 2.585; H 2.512 -1.012 2.111; H 2.988 -1.597 0.505; H 1.874 -2.552 1.503"}}], "run_times": ["ωB97X-D3(BJ) relaxations of a neutral species, with its vibrations, and its single points in four functionals and with spin–orbit coupling, and its ions at that structure, its Hartree–Fock orbitals and its dipole in small fields, in PySCF, 4 runs (6 to 12 atoms): 1,212 to 4,167 s each on 8 vCPUs (AMD EPYC).", "search over the ions' shapes, conformers and spins, with the learned potential OrbMol-v2, 5 runs (6 to 12 atoms): 21 to 79 s each on 4 vCPUs (AMD EPYC, Intel Xeon).", "ωB97X-D3(BJ) relaxations of a cation, with its vibrations, and its single points in four functionals and with spin–orbit coupling, in PySCF, 4 runs (6 to 12 atoms): 1,241 to 2,540 s each on 8 vCPUs (AMD EPYC).", "ωB97X-D3(BJ) relaxations of an anion, with its vibrations, and its single points in four functionals and with spin–orbit coupling, in PySCF, 5 runs (6 to 12 atoms): 1,300 to 5,053 s each on 8 vCPUs (AMD EPYC).", "search over shapes, conformers and spins, with the learned potential OrbMol-v2, 2 runs (11 atoms): 57 to 64 s each on 4 vCPUs (AMD EPYC).", "ωB97X-D3(BJ) relaxations of a neutral species, with its vibrations, and its single points in four functionals and with spin–orbit coupling, and its ions at that structure, its Hartree–Fock orbitals and its dipole in small fields, in PySCF, 3 runs (1 to 6 atoms): 20 to 127 s each on 4 vCPUs (AMD EPYC).", "ωB97X-D3(BJ) relaxations of a cation, with its vibrations, and its single points in four functionals and with spin–orbit coupling, in PySCF, 3 runs (1 to 6 atoms): 7 to 126 s each on 4 vCPUs (AMD EPYC).", "ωB97X-D3(BJ) relaxations of an anion, with its vibrations, and its single points in four functionals and with spin–orbit coupling, in PySCF, 2 runs (1 atoms): 10 to 13 s each on 4 vCPUs (AMD EPYC).", "ωB97X-D3(BJ) relaxations of an anion, with a single point in ωB97M-V, in PySCF (11 atoms): 284 s on 8 vCPUs (AMD EPYC).", "ωB97X-D3(BJ) relaxations of an anion, in PySCF (6 atoms): 135 s on 4 vCPUs (AMD EPYC)."]}